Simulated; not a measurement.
{"material": "amorphous Sb₄₄Te₅₆", "family": "selector and phase-change alloys", "design": {"base": "Sb", "second": "Te", "second_percent": 56, "third": null, "third_percent": 0, "fourth": null, "fourth_percent": 0}, "nominal_atomic_percent": {"Sb": 44.0, "Te": 56.0}, "method": "A learned potential (a NEP) cooled 6 melts of about 100 atoms (starting temperature 1200 K) at 0.7 to 6.3 K/ps, under 0.3 GPa, and another, PET-MAD, annealed them. r²SCAN+rVV10 then relaxed each glass's atoms and volume at 0 K. The melts were cooled under a load, which was chosen to bring six trial glasses near their measured densities. So fast a quench leaves more disorder than a real glass has, and the composition may really crystallise or unmix. The cells were relaxed in r²SCAN+rVV10 at one k-point, without spin, first by VASP and then more tightly by our DFT code, which moved a cell's atoms by up to 1.52 Å. The density, the neighbours, the spectrum and HSE06's levels are our DFT code's, of the cells as it left them. The moduli, the formation energy and any dielectric constant are VASP's, of the cells as VASP had left them. A cell counts as relaxed if no force is over 0.15 eV/Å. A learned potential proposes how the ions follow a strain or a field, and directions in which it slides are pinned. That can leave one cell's modulus a fifth too high. The moduli are Voigt's averages, an upper bound. Neighbours are counted within 0.4 Å of the sum of their covalent radii but not across four-membered rings, and their means are over the atoms. The mean bond length averages each kind of bond's median. The formation energy is from the elements' crystals and molecules, whose runs had their own cutoff and k-meshes, with no correction. The electrons' responses are plain r²SCAN's. The spectrum is our DFT code's, of independent electrons on a 2×2×2 mesh, with the empty bands raised by HSE06's shift. Tauc's line is fitted where α is 100,000 to 400,000 per cm. The index is at 1550 nm, from that spectrum alone. The index leaves out the defects' absorption, below the Tauc gap or under 0.25 eV in r²SCAN. A nearly gapless cell's index can be a fifth from the others'. In plain r²SCAN the mean gap of the cells is 0.60 eV at Γ, but 0.42 eV on the spectrum's mesh, so a gap at Γ can overstate a cell's band gap.", "check_against_measurements": {"summary": "Against measurements on chalcogenide films and glasses, this method's mean error, and its root-mean-square error in a change, were: density 3% low and 4% (32 cases, and 1 with no value); Young's modulus 14% low and 20% (32 cases); index 7% high and 11% (18 cases); dielectric constant κ 4% high and 24% (8 cases, and 2 with no value); Tauc gap 22% low and 29% (27 cases). Over amorphous materials of all sorts, they were 1% high and 2% for 50 bond lengths, and 1% high and 13% for 53 coordination numbers. Between like materials the Tauc gap did no better than predicting no change. There were too few cases to judge dielectric constant κ. No formation energy or thermal conductivity was compared. The check didn't have our DFT code's relaxation, spectra and levels, so the errors with those are untested.", "properties": {"density": {"bar": "met", "least_change_taken_as_resolved": "10%"}, "Young's modulus": {"bar": "missed, with an error in a change of 20%, against a bar of 13% and 44% for predicting no change", "least_change_taken_as_resolved": "22%"}, "refractive index": {"bar": "missed, with an error in a change of 11%, against a bar of 3.5% and 22% for predicting no change", "least_change_taken_as_resolved": "13%"}, "mean bond length": {"bar": "missed, with an error in a change of 2.7% among films, against a bar of 2% and 22% for predicting no change", "least_change_taken_as_resolved": "4%"}, "mean coordination number": {"bar": "missed, with an error in a change of 13% (15% among films), against a bar of 10% and 69% for predicting no change", "least_change_taken_as_resolved": "17%"}}, "failed": {"Tauc gap, between like materials": "an error in a change of 29%, against a bar of 9% and 24% for predicting no change"}}, "density_g_per_cm3": {"mean": 5.882, "standard_error": 0.027, "cells": 6}, "youngs_modulus_gpa": null, "refractive_index": {"mean": 5.142, "standard_error": 0.152, "cells": 6}, "tauc_gap_ev": {"mean": 0.629, "standard_error": 0.065, "cells": 6}, "mean_coordination": {"mean": 2.62, "standard_error": 0.027, "cells": 6}, "mean_bond_length_angstrom": {"mean": 2.888, "standard_error": 0.005, "cells": 6}, "formation_energy_ev_per_atom": {"mean": 0.015, "standard_error": 0.004, "cells": 6}, "reuss_lower_bound_on_youngs_modulus_gpa": null, "neighbours": {"Sb": {"Sb": {"number": 0.606, "median_distance_angstrom": 2.923}, "Te": {"number": 2.598, "median_distance_angstrom": 2.884}}, "Te": {"Sb": {"number": 2.042, "median_distance_angstrom": 2.884}, "Te": {"number": 0.119, "median_distance_angstrom": 2.872}}}, "spectrum": {"note": "Near and below the gap it includes the defect states that so fast a quench leaves. There one cell's transition can dominate, and so coarse a mesh can exaggerate it. Points that those lowest transitions dominate are left out.", "photon_energy_ev": [0.1, 1.1, 1.6, 2.1, 2.6, 3.1, 3.6], "epsilon_2": [0.0, 10.101, 19.079, 24.288, 23.76, 19.898, 15.613]}, "each_cells_hse06_gap_between_levels_at_gamma_ev": [0.899, 0.752, 0.77, 0.9, 0.835, 0.767], "hse06_shift_of_the_spectrum_ev": 0.252, "each_cells_refractive_index": [5.217, 5.562, 5.56, 4.664, 5.025, 4.811], "notes_on_the_results": {"why_null": "Values of youngs_modulus_gpa and reuss_lower_bound_on_youngs_modulus_gpa that aren't known to be sound are left out.", "remarks": ["5 of the 6 melts showed Bragg peaks at first, and ended amorphous only when cooled again, faster.", "Cell 1 gave no response to a field. As VASP had left it, its electrons didn't converge along every axis, and its response is left out.", "Cell 2 gave no response to a field. The electrons didn't reach self-consistency.", "Cell 3 gave no response to a field. As VASP had left it, its gap in r²SCAN is under 0.25 eV, which is too narrow for a finite field.", "Cell 4 gave no response to a field. The electrons didn't reach self-consistency.", "HSE06's highest filled and lowest empty levels at Γ may be a defect's.", "HSE06's shift is how much further apart it puts the six levels on each side of the gap, on average, than r²SCAN does.", "Tauc's line is fitted to the cells' mean r²SCAN spectrum of independent electrons, raised by HSE06's shift, where α is 100,000 to 400,000 cm⁻¹.", "The cells that have a spectrum have a mean density of 5.882 g/cm³.", "These cells' mean spectrum absorbs at the index's wavelength (α is about 40,000 cm⁻¹), so that figure is the real part."]}, "run_times": ["melt and quench on a learned NEP in LAMMPS, and an anneal on PET-MAD-S 1.6, 6 runs (100 atoms): 872 to 1,255 s each on 4 vCPUs (AMD EPYC, Intel Xeon).", "r²SCAN+rVV10 relaxation in our DFT code, 6 runs (100 atoms): 90 to 499 s each on 8 vCPUs (AMD EPYC, Intel Xeon).", "r²SCAN optical spectrum and HSE06 levels in our DFT code, 6 runs (100 atoms): 136 to 537 s each on 16 vCPUs (AMD EPYC, Intel Xeon)."]}